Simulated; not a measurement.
{"formula": "Ta3Nb3Rh2", "space_group": "R32", "property": "electric field gradients and quadrupole couplings", "method": {"name": "r²SCAN", "program": "dft", "known_error": "In our tests on 74 crystals, 83 quadrupole couplings of various elements lay typically 10% from the measured ones, and within 25% four times in five, though small ones can be far off."}, "notes": ["The gradients are for atoms at rest. Vzz is the tensor's principal value of largest size. A coupling is the size of eQVzz/h, for the isotope's tabulated quadrupole moment Q (Stone, IAEA, INDC(NDS)-0833, 2021).", "Spin–orbit coupling is left out, which can move the gradients at and beside Ta. In our tests it moved some heavy elements' by next to nothing, and Bi's in Bi₂Se₃ by over half."], "caution": "Some of these results are doubtful; see the notes after them.", "structure": {"cell": {"a": 7.274, "c": 8.911}, "sites": [["Ta", "9d", 0.7505, 0, 0], ["Nb", "9e", 0.2504, 0, 0.5], ["Rh", "6c", 0, 0, 0.2482]], "relaxed_in": "r²SCAN", "starting_structure": "a calculated one from the Open Quantum Materials Database"}, "values": {"sites": {"Ta": {"Vzz_1e21_V_per_m2": 20.1, "asymmetry": 0.0, "isotope": "181Ta", "quadrupole_coupling_size_MHz": 1537, "highest_NQR_line_MHz": 329}, "Nb": {"Vzz_1e21_V_per_m2": 9.02, "asymmetry": 0.0, "Vzz_axis": "towards a neighbouring Ta", "isotope": "93Nb", "quadrupole_coupling_size_MHz": 69.8, "highest_NQR_line_MHz": 11.6}, "Rh": {"Vzz_1e21_V_per_m2": -0.03}}}, "ground_state": {"method": "r²SCAN", "program": "dft", "energy_above_hull_meV_per_atom": 1, "magnetic_order": "none"}, "notes_on_the_results": {"notes": ["Among the atoms of Nb, Vzz lies along 3 different directions.", "By Löwdin's projections, Nb's d orbitals hold 4.34 electrons, and dxy + dx²−y² − (dxz + dyz)/2 − dz² is −0.43, with z along the axis of Vzz. These counts move charge from anions to cations, so they compare only between sites with like neighbours, and to about 0.03 electron. A positive imbalance makes Vzz more positive, but uneven p orbitals, which aren't counted, often outweigh it.", "At Ta and Rh, a coarser mesh of k-points may change the gradient by up to a quarter, or by 0.04 × 10²¹ V/m² where it is small.", "At Rh the asymmetry comes out as 0.00. Only Vzz is given as a value, and it shows only that the gradient is near zero, since in a metal so small a one may be mostly the k-mesh's noise."]}, "run_times": {"this_property": ["r²SCAN single point with electric field gradients (8 atoms, 2,916 k-points): 27 s on 16 vCPUs (AMD EPYC).", "r²SCAN single point with electric field gradients (8 atoms, 1,372 k-points): 40 s on 4 vCPUs (AMD EPYC).", "r²SCAN single point (8 atoms, 686 k-points): 36 s on 4 vCPUs (AMD EPYC).", "Together these used 12 vCPU-minutes."]}}